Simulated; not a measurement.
{"formula": "CaAg(CO3)2", "space_group": "C2/c", "property": "relaxed structure and formation energy", "method": {"name": "r²SCAN", "program": "dft", "known_error": "On oxides and halides in our tests, it missed measured formation enthalpies by 0.07 eV per atom and volumes by 1% on average. Its competing phases and elements may have used any of our builds. Put on one zero, their energies agreed within 0.13 meV per atom in nine of ten, but about one magnetic run in fifty ended in another state."}, "notes": ["The hull is built from a list of measured and predicted phases of these elements, in the same method. Most of those were relaxed by a learned potential and then loosely by DFT, which in a few left the potential's cell as it was.", "In our tests the cohesive energies of 22 transition metals missed by 0.4 eV per atom on average, and a compound carries its elements' errors in proportion.", "A label such as O1 counts that element's sites, in the structure's order.", "Our list of phases has no other structure of this formula, so none was compared.", "Its gap is called direct or indirect in the zone of the magnetic cell, which is twice as large as the crystal's primitive cell and folds its bands.", "r²SCAN can choose the wrong magnetic order, or give one to a crystal that really has none."], "caution": "Some of these results are doubtful; see the notes after them.", "values": {"formation_energy_eV_per_atom": -1.643, "energy_above_hull_meV_per_atom": 35, "cohesive_energy_eV_per_atom": 5.37, "band_gap_eV": 0.31, "gap_is_direct": true, "least_direct_gap_eV": 0.31, "density_g_per_cm3": 3.62, "volume_Å3_per_atom": 12.3, "magnetic_order": "antiferromagnetic", "kind_of_order_is_decided_in_this_method": true, "net_moment_μB_per_formula_unit": 0.0, "dimensions_of_bonding": 3, "is_polar": false, "nearest_neighbours_Å": {"C–O": 1.28, "Ag–O": 2.15, "Ca–O": 2.3}, "neighbours": {"Ag": "6 O (2 at 2.15, 2 at 2.39 and 2 at 2.52 Å)", "Ca": "6 O (2 at 2.30, 2 at 2.33 and 2 at 2.38 Å)", "C": "3 O (2 at 1.28 and 1 at 1.29 Å)", "O1": "1 C at 1.28 Å and 2 Ca at 2.30 and 2.38 Å", "O2": "1 C at 1.29 Å and 2 Ag at 2.15 and 2.52 Å", "O3": "1 C at 1.28 Å, 1 Ca at 2.33 Å and 1 Ag at 2.39 Å"}, "shortest_distances_of_other_pairs_Å": {"Ca–Ca": 3.71, "Ag–Ag": 3.91, "Ag–Ca": 4.0}, "lowest_mixture_of_other_formulas": [{"formula": "CaCO3", "space_group": "R-3c", "share_of_atoms": 0.5, "formation_energy_eV_per_atom": -2.433, "structure_is_from": "the Materials Project"}, {"formula": "Ag2CO3", "space_group": "P2_1/m", "share_of_atoms": 0.3, "formation_energy_eV_per_atom": -0.85, "structure_is_from": "the Materials Project"}, {"formula": "CO2", "space_group": "Pa-3", "share_of_atoms": 0.15, "formation_energy_eV_per_atom": -1.365, "structure_is_from": "the Materials Project"}, {"formula": "O2", "space_group": "C2/m", "share_of_atoms": 0.05, "formation_energy_eV_per_atom": -0.028, "structure_is_from": "the Materials Project"}], "energy_above_that_mixture_meV_per_atom": 35}, "structure": {"cell": {"a": 7.992, "b": 10.203, "c": 6.332, "beta": 107.69}, "sites": [["Ag", "4e", 0, 0.1122, 0.25], ["Ca", "4e", 0, 0.5944, 0.25], ["C", "8f", 0.2464, 0.1504, 0.7335], ["O", "8f", 0.1263, 0.4089, 0.1277], ["O", "8f", 0.1287, 0.0783, 0.5974], ["O", "8f", 0.2335, 0.2751, 0.7286]], "relaxed_in": "r²SCAN", "before_relaxation": {"source": "a calculated one from the Alexandria database", "space_group": "C2/c", "cell": {"a": 8.036, "b": 10.43, "c": 6.471, "beta": 107.73}, "sites": [["Ag", "4e", 0, 0.111, 0.25], ["Ca", "4e", 0, 0.5947, 0.25], ["C", "8f", 0.2473, 0.1476, 0.735], ["O", "8f", 0.1249, 0.4093, 0.1246], ["O", "8f", 0.1338, 0.0749, 0.5978], ["O", "8f", 0.2303, 0.2704, 0.7286]]}}, "notes_on_the_results": {"notes": ["DFT reaches this structure both by itself and after a learned potential has taken the relaxation's first steps. No distortion of lower symmetry was looked for, except any that an order of spins or orbitals brings, so the crystal may be unstable against one.", "Through its 6 O, Ag shares edges with 2 Ag, and corners with 2 Ca and 6 C. Through its 6 O, Ca shares edges with 2 Ca, and corners with 2 Ag and 6 C. Through its 3 O, C shares corners with 3 Ag and 3 Ca.", "The formation energy is relative to fcc Ag, fcc Ca, graphite and O₂ molecules.", "Without a U, the gap in r²SCAN of a compound with moments on an open d shell can be several times too narrow."]}, "run_times": {"relaxation_and_ground_state": ["The learned potential PET-MAD, first guess at the structure, which DFT may not use (20 atoms): 21 s on 4 vCPUs (AMD EPYC).", "r²SCAN single point, 2 runs (20 atoms, 40 k-points, spin-polarised): 21 s each on 4 vCPUs (AMD EPYC).", "r²SCAN single point, 13 runs: from 9 s (20 atoms, 128 k-points, light settings) to 41 s (20 atoms, 384 k-points, spin-polarised) on 16 vCPUs (AMD EPYC), summing to 5.1 min.", "r²SCAN relaxation, 3 runs (spin-polarised): from 17 s (20 atoms, 80 k-points, 6 steps) to 37 s (20 atoms, 160 k-points, 8 steps) on 16 vCPUs (AMD EPYC), summing to 87 s.", "r²SCAN single point with band energies, 3 runs (40 atoms, 90 k-points, spin-polarised): from 43 s (bands at 25 k-points) to 93 s (bands at 109 k-points) on 16 vCPUs (AMD EPYC), summing to 3.3 min.", "Together these used 2.7 vCPU-hours."]}}